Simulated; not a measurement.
{"formula": "La2TiCuAs2O2", "space_group": "P-4m2", "property": "orbital make-up of the electronic states", "method": {"name": "r²SCAN, with Löwdin's projections of the states", "program": "our DFT code", "known_error": "In our tests on 61 crystals, our DFT code and VASP agreed within 0.05 eV on a centre and 1 point on a share nine times in ten, but another choice of orbitals often changes a share by 10 to 60% of itself, and typically moves a centre by 0.1 eV, or by 0.3 for an early metal's d and 0.7 for a metal's p."}, "notes": ["Our DFT code projects the states on free atoms' orbitals, made orthogonal by Löwdin's method, and our own script averages over energy, so counts and shares are approximate.", "A shell's centre is the mean energy of the middle 80% of its filled states, over all its element's atoms, and its marks are the means around their 10% and 90% points. Its count includes its share of the bonds, so a formally empty shell has one too.", "What a shell has below the lowest energy that is counted, as in the 2s bands of N, O and F, is left out, so its count can be short.", "Energies are from the Fermi level, and states are counted down to −12 eV, or −17 for As 4s. A shell may have gaps between its marks, so its centre is a mean and needn't be a level. Weight in a distant band can pull a mark far out, and the centre too.", "Densities of states are of both spins, and are converged to about 5%, except beside narrow peaks and in dips. Those at the Fermi level are averaged over about 0.1 eV, so beside a steep edge they take in its tail.", "The rest of the states lies in shells that aren't named, such as most elements' outer s, or in no orbital, as between the atoms. Most metals' empty p shells aren't projected on, so their neighbours' counts and shares take in part of that weight.", "The d shell of La is wide enough to take in part of the neighbours' states, so its weight in the filled states and at the Fermi level can be too high.", "The f shell of La is empty in the free atom, so its count is mixed in from other states, and its weight in the filled states and at the Fermi level depends much on the projection."], "caution": "The crystal's structure or ground state is in some doubt; see the notes after the results.", "structure": {"cell": {"a": 4.083, "c": 9.092}, "sites": [["La", "2g", 0, 0.5, 0.3664], ["Ti", "1a", 0, 0, 0], ["Cu", "1b", 0.5, 0.5, 0], ["As", "2g", 0, 0.5, 0.8398], ["O", "1c", 0.5, 0.5, 0.5], ["O", "1d", 0, 0, 0.5]], "relaxed_in": "r²SCAN", "starting_structure": "a calculated one from the Open Quantum Materials Database"}, "values": {"filled_shells": {"La 5d": {"electrons_per_atom": 1.4, "centre_eV": -4.74, "lower_mark_eV": -6.7, "upper_mark_eV": -2.3}, "La 4f": {"electrons_per_atom": 0.2, "centre_eV": -3.98, "lower_mark_eV": -5.2, "upper_mark_eV": -1.9}, "Ti 3d": {"electrons_per_atom": 2.9, "centre_eV": -2.37, "lower_mark_eV": -5.8, "upper_mark_eV": -0.2}, "Cu 3d": {"electrons_per_atom": 9.7, "centre_eV": -3.57, "lower_mark_eV": -4.5, "upper_mark_eV": -2.2}, "As 4s": {"electrons_per_atom": 1.6, "centre_eV": -11.63, "lower_mark_eV": -12.2, "upper_mark_eV": -9.2}, "As 4p": {"electrons_per_atom": 4.0, "centre_eV": -3.53, "lower_mark_eV": -5.4, "upper_mark_eV": -1.9}, "O 2p": {"electrons_per_atom": 4.7, "centre_eV": -4.63, "lower_mark_eV": -5.4, "upper_mark_eV": -3.6}}, "states_at_the_fermi_level_per_eV_per_atom": 0.22, "mean_states_per_eV_per_atom_in_ranges_from_the_fermi_level": {"−1.5 to 0 eV": 0.11, "−0.3 to 0 eV": 0.3, "0 to 0.3 eV": 0.33, "0 to 1.5 eV": 0.59}, "shares_at_the_fermi_level_percent": {"Ti 3d": 67, "La 5d": 11, "As 4p": 7, "Cu 3d": 3, "La 4f": 3, "O 2p": 1, "the rest": 8}, "states_at_the_fermi_level_per_eV_per_atom_of_its_element": {"La 5d": 0.099, "La 4f": 0.024, "Ti 3d": 1.2, "Cu 3d": 0.052, "As 4s": 0.003, "As 4p": 0.064, "O 2p": 0.012}}, "ground_state": {"method": "r²SCAN", "program": "our DFT code", "energy_above_hull_meV_per_atom": 21, "magnetic_order": "antiferromagnetic"}, "notes_on_the_results": {"notes": ["Within 1.5 eV of the Fermi level the density of states, per eV and atom and averaged over about 0.1 eV, is highest (0.98) at +1.00 eV. It stays above half of that from +0.63 to +1.48 eV. Unaveraged, it is under 0.002, as in a gap or a very light band, from about −1.28 to −0.43 eV.", "The remaining notes are on the crystal's structure and ground state.", "DFT often gives a metal weak moments that the real one lacks, so this one's may not be real."]}, "run_times": {"this_property": ["Our DFT code, r²SCAN single point with density of states (16 atoms, 225 k-points, 1,296-point k-mesh for the density of states, spin-polarised): 2.5 min on 16 vCPUs (AMD EPYC)."]}}